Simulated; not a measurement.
{"formula": "CoRhSb2", "space_group": "Pnnm", "property": "relaxed structure and formation energy", "method": {"name": "r²SCAN", "program": "dft", "known_error": "On magnetic metals in our tests, it missed measured formation enthalpies by 0.08 eV per atom and volumes by 2% on average. Its competing phases and elements may have used any of our builds. Put on one zero, their energies agreed within 0.13 meV per atom in nine of ten, but about one magnetic run in fifty ended in another state."}, "notes": ["A learned potential took the relaxation's first steps, and DFT finished it. No distortion of lower symmetry was looked for, except any that an order of spins or orbitals brings, so the crystal may be unstable against one.", "The values with spin–orbit coupling rest on a further run, with no atom moved and the spins started along c. All the others leave it out.", "The hull is built from a list of measured and predicted phases of these elements, in the same method. Most of those were relaxed by a learned potential and then loosely by DFT, which in a few left the potential's cell as it was.", "In our tests the cohesive energies of 22 transition metals missed by 0.4 eV per atom on average, and a compound carries its elements' errors in proportion.", "The states at the Fermi level are averaged over about 0.1 eV.", "Our list of phases has no other structure of this formula, so none was compared.", "r²SCAN puts the magnetic metals Cr, Fe and Co too low in energy beside many of their compounds, so one that has been made can seem unstable, most of all where that element is among its competing phases. In our tests, the formation energies of CoSb, Co₂P, Zr₂Co, HfCo₂, FeGe, FeSi and Cr₃Si lay about 0.1 to 0.2 eV per atom above measured ones, but those of Pt's alloys with Cr or Fe (CrPt₃, FePt, FePt₃ and Fe₃Pt) lay about as far below.", "r²SCAN can give a metal moments that are too large, or that the real one lacks, and can choose the wrong order."], "values": {"formation_energy_eV_per_atom": -0.251, "energy_above_hull_meV_per_atom": 128, "cohesive_energy_eV_per_atom": 4.07, "band_gap_eV": 0.0, "states_at_fermi_level_per_eV_per_atom": 0.51, "unenhanced_sommerfeld_coefficient_mJ_per_K2_per_mol_of_atoms": 1.19, "density_g_per_cm3": 9.26, "volume_Å3_per_atom": 18.18, "magnetic_order": "antiferromagnetic", "kind_of_order_is_decided_in_this_method": true, "net_moment_μB_per_formula_unit": 0.0, "formation_energy_with_spin_orbit_eV_per_atom": -0.245, "band_gap_with_spin_orbit_eV": 0.0, "states_at_fermi_level_with_spin_orbit_per_eV_per_atom": 0.5, "dimensions_of_bonding": 3, "is_polar": false, "nearest_neighbours_Å": {"Co–Sb": 2.62, "Rh–Sb": 2.63}, "neighbours": {"Co": "6 Sb (4 at 2.62 and 2 at 2.68 Å) and 2 Rh at 2.71 Å", "Rh": "6 Sb (2 at 2.63 and 4 at 2.66 Å) and 2 Co at 2.71 Å", "Sb": "3 Co (2 at 2.62 and 1 at 2.68 Å) and 3 Rh (1 at 2.63 and 2 at 2.66 Å)"}, "shortest_distances_of_other_pairs_Å": {"Sb–Sb": 3.44, "Co–Co": 3.95, "Rh–Rh": 3.95}, "lowest_mixture_of_other_formulas": [{"formula": "RhSb2", "space_group": "P2_1/c", "share_of_atoms": 0.75, "formation_energy_eV_per_atom": -0.505, "structure_is_from": "the Materials Project"}, {"formula": "Co", "share_of_atoms": 0.25}], "energy_above_that_mixture_meV_per_atom": 128}, "structure": {"cell": {"a": 5.411, "b": 6.812, "c": 3.945}, "sites": [["Co", "2a", 0, 0, 0], ["Rh", "2d", 0, 0.5, 0.5], ["Sb", "4g", 0.2588, 0.336, 0]], "relaxed_in": "r²SCAN", "before_relaxation": {"source": "a calculated one from the Open Quantum Materials Database", "space_group": "Pnnm", "cell": {"a": 5.404, "b": 6.856, "c": 3.958}, "sites": [["Co", "2a", 0, 0, 0], ["Rh", "2d", 0, 0.5, 0.5], ["Sb", "4g", 0.2605, 0.3354, 0]]}}, "notes_on_the_results": {"notes": ["The formation energy is relative to ferromagnetic fcc Co (lower in r²SCAN than its usual form), fcc Rh and rhombohedral Sb."]}, "run_times": {"relaxation_and_ground_state": ["The learned potential PET-OMat, first guess at the structure, which DFT may not use (8 atoms): 10 s on 4 vCPUs (AMD EPYC).", "r²SCAN single point, 7 runs (8 atoms): from 15 s (280 k-points, light settings) to 39 s (378 k-points, spin-polarised, light settings) on 4 vCPUs (Intel Xeon), summing to 3.6 min.", "r²SCAN single point, 12 runs (spin-polarised): from 16 s (8 atoms, 280 k-points, light settings) to 2.5 min (32 atoms, 80 k-points, light settings) on 16 vCPUs, summing to 8.6 min.", "r²SCAN relaxation, 5 runs (spin-polarised, 5 steps): from 28 s (8 atoms, 280 k-points) to 44 s (8 atoms, 630 k-points) on 16 vCPUs (Intel Xeon), summing to 2.9 min.", "r²SCAN single point (16 atoms, 150 k-points, spin-polarised, light settings): 48 s on 16 vCPUs (AMD EPYC).", "r²SCAN single point with band energies (16 atoms, 320 k-points, bands at 260 k-points, spin-polarised): 3.7 min on 16 vCPUs (Intel Xeon).", "r²SCAN single point with density of states (16 atoms, 72 k-points, 576-point k-mesh for the density of states, spin-polarised): 35 s on 16 vCPUs (Intel Xeon).", "r²SCAN+SOC single point with density of states (16 atoms, 72 k-points, 576-point k-mesh for the density of states): 4.1 min on 16 vCPUs (Intel Xeon).", "Together these used 5.8 vCPU-hours."]}}